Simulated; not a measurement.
{"formula": "Hf2AlN", "space_group": "R-3m", "property": "orbital make-up of the electronic states", "method": {"name": "r²SCAN, with Löwdin's projections of the states", "program": "our DFT code", "known_error": "In our tests on 61 crystals, our DFT code and VASP agreed within 0.05 eV on a centre and 1 point on a share nine times in ten, but another choice of orbitals often changes a share by 10 to 60% of itself, and typically moves a centre by 0.1 eV, or by 0.3 for an early metal's d and 0.7 for a metal's p."}, "notes": ["Our DFT code projects the states on free atoms' orbitals, made orthogonal by Löwdin's method, and our own script averages over energy, so counts and shares are approximate.", "A shell's centre is the mean energy of the middle 80% of its filled states, over all its element's atoms, and its marks are the means around their 10% and 90% points. Its count includes its share of the bonds, so a formally empty shell has one too.", "What a shell has below the lowest energy that is counted, as in the 2s bands of N, O and F, is left out, so its count can be short.", "Energies are from the Fermi level, and states are counted down to −12 eV. A shell may have gaps between its marks, so its centre is a mean and needn't be a level. Weight in a distant band can pull a mark far out, and the centre too.", "Densities of states are of both spins, and are converged to about 5%, except beside narrow peaks and in dips. Those at the Fermi level are averaged over about 0.1 eV, so beside a steep edge they take in its tail.", "The rest of the states lies in shells that aren't named, such as most elements' outer s, or in no orbital, as between the atoms. Most metals' empty p shells aren't projected on, so their neighbours' counts and shares take in part of that weight.", "These states are calculated without spin–orbit coupling, which would split Hf 5d."], "caution": "The crystal's structure or ground state is in some doubt; see the notes after the results.", "structure": {"cell": {"a": 3.176, "c": 21.561}, "sites": [["Hf", "6c", 0, 0, 0.226], ["Al", "3a", 0, 0, 0], ["N", "3b", 0, 0, 0.5]], "relaxed_in": "r²SCAN", "starting_structure": "a calculated one from the Alexandria database"}, "values": {"filled_shells": {"Hf 5d": {"electrons_per_atom": 2.8, "centre_eV": -3.23, "lower_mark_eV": -6.7, "upper_mark_eV": -0.7}, "Al 3p": {"electrons_per_atom": 2.2, "centre_eV": -3.13, "lower_mark_eV": -6.8, "upper_mark_eV": -1.2}, "N 2p": {"electrons_per_atom": 4.0, "centre_eV": -5.96, "lower_mark_eV": -7.3, "upper_mark_eV": -4.4}}, "states_at_the_fermi_level_per_eV_per_atom": 0.33, "mean_states_per_eV_per_atom_in_ranges_from_the_fermi_level": {"−1.5 to 0 eV": 0.34, "−0.3 to 0 eV": 0.29, "0 to 0.3 eV": 0.36, "0 to 1.5 eV": 0.58}, "shares_at_the_fermi_level_percent": {"Hf 5d": 77, "Al 3p": 12, "N 2p": 5, "the rest": 6}, "states_at_the_fermi_level_per_eV_per_atom_of_its_element": {"Hf 5d": 0.51, "Al 3p": 0.16, "N 2p": 0.065}}, "ground_state": {"method": "r²SCAN", "program": "our DFT code", "energy_above_hull_meV_per_atom": 104, "magnetic_order": "none"}, "notes_on_the_results": {"notes": ["Within 1.5 eV of the Fermi level the density of states, per eV and atom and averaged over about 0.1 eV, is highest (0.80) at +1.10 eV. Within 1.5 eV of the Fermi level it is lowest (0.23) at −0.75 eV.", "The remaining notes are on the crystal's structure and ground state.", "Another structure of this formula, one built by analogy with a form of Ti₂AlN, in space group P6_3/mmc, lies 70 meV per atom below the crystal."]}, "run_times": {"this_property": ["Our DFT code, r²SCAN single point with density of states (4 atoms, 13×13×13 k-mesh, 24×24×24 k-mesh for the density of states): 15 s on 16 vCPUs (AMD EPYC)."]}}